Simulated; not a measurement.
{"formula": "ZrHSCl", "space_group": "R3m", "property": "spin–orbit splittings at the band edges", "method": {"name": "r²SCAN with spin–orbit coupling", "program": "dft", "known_error": "In our tests on 11 semiconductors with no atom heavier than tellurium, r²SCAN's split-off energies were typically 5% under the measured ones (in Carrier and Wei, arXiv:cond-mat/0403409), while its gaps are usually too narrow, and its spin splittings have had only one test against measurement (Sakano et al., arXiv:1205.3005)."}, "notes": ["The bands, and so the gap, were made self-consistent with spin–orbit coupling, with no atom moved.", "Coordinates of k are in the reciprocal axes of the conventional cell.", "The remaining notes are on the crystal's structure and ground state.", "The gap in r²SCAN+rVV10 is typically 20 to 30% too narrow, by our tests."], "values": {"r²SCAN_gap_without_the_coupling_eV": 2.44, "r²SCAN_gap_with_the_coupling_eV": 2.39, "valence_top_at": "near k = (0.1, 0.01, 1.24)", "conduction_bottom_at": "near k = (0.17, 0, 0.17)", "valence_spin_splitting_meV": 57, "conduction_spin_splitting_meV": 38}, "structure": {"cell": {"a": 3.5, "c": 19.222}, "sites": [["Zr", "3a", 0, 0, 0], ["H", "3a", 0, 0, 0.3382], ["S", "3a", 0, 0, 0.5838], ["Cl", "3a", 0, 0, 0.7595]], "relaxed_in": "r²SCAN+rVV10", "starting_structure": "a calculated one from the Alexandria database"}, "ground_state": {"method": "r²SCAN+rVV10", "program": "dft", "energy_above_hull_meV_per_atom": 0, "magnetic_order": "none"}, "notes_on_the_results": {"notes": ["Without the coupling, neither edge is a threefold level that lies clear of the other bands, so no split-off energy is given.", "Spins at the valence edge: the band's two branches lie 57 meV apart. The edge is a valley away from the k-points at which time reversal makes them meet, so it has no linear coefficient. Of such points the band comes nearest to the edge at the zone-boundary point k = (0, 0, 1.5), 291 meV lower, near which its branches part by 2αk, with α of 0.25 eV Å across [0 0 1] and next to nothing along it.", "Spins at the conduction edge: the band's two branches lie 38 meV apart. The edge is a valley away from the k-points at which time reversal makes them meet, so it has no linear coefficient."]}, "run_times": {"this_property": ["r²SCAN single point, 2 runs (4 atoms): 4 s (196 k-points) and 6 s (578 k-points) on 4 vCPUs (Intel Xeon).", "r²SCAN single point with band energies, 3 runs (4 atoms, 196 k-points): from 5 s (bands at 38 k-points) to 7 s (bands at 100 k-points) on 4 vCPUs (Intel Xeon), summing to 17 s.", "r²SCAN+SOC single point with band energies (4 atoms, 196 k-points, with a search for the band edges over many further k-points): 16 s on 4 vCPUs (Intel Xeon).", "Together these used 2.9 vCPU-minutes."]}}